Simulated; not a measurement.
{"formula": "WMo3Te2S6", "space_group": "P-6m2", "property": "lattice thermal conductivity", "of": {"temperature_K": 300}, "method": {"name": "the phonons' Boltzmann equation with three-phonon, four-phonon and isotope scattering but none by electrons, and wave-like tunnelling between branches, on forces from r²SCAN+rVV10", "program": "The DFT code, phono3py 4.13 and FourPhonon 1.3, with our own scripts for the force constants", "known_error": "In our test of r²SCAN+rVV10 near 300 K on 14 crystals of layers or chains, and none of molecules, it was typically a factor of 1.4 from the measured value, and mostly too high. None of those was a metal or a magnet, or held hydrogen."}, "notes": ["W and Mo are ordered here on sites with like surroundings, over which a real sample may mix them at random. The conductivity is the ordered model's. Scattering by disorder is left out, so the disordered alloy's may be several times lower, above all where it mixes unlike masses.", "The conductivity is a mean over directions, for the perfect lattice as it is at 0 K, whether or not that survives to this temperature.", "The force constants were fitted to the forces in 90 randomly displaced supercells, without the long-range forces of Born charges, which need a gap.", "Across weak bonds the value is the least sure: in three layered crystals, other random supercells moved it by 11 to 24%, and the ratio of the best direction to the worst by up to 37%.", "The strongest bonds set the cubic forces' share, which says little of a loosely held atom.", "The carriers' medians are weighted by the heat that each mode carries, and that of the free path needn't be the product of the other two. These medians follow whichever modes still carry the heat, so more scattering can raise them.", "The carriers' speed along a direction is only its part that way, and the figures that name no direction are of the mean.", "Branches are counted from the lowest at each wavevector.", "The phonons' mesh has 675 wavevectors, and a listed mode's share of the heat is that of all its equivalent wavevectors together. The modes nearest Γ also stand for the longer waves that the mesh misses, so their shares, and those of the lowest frequencies, depend on the mesh.", "The grains' walls are taken to scatter every phonon. The values by axis within one grain include tunnelling.", "An element's sites are numbered in the order in which the structure lists them.", "The heat capacity and the diffusivity too are the vibrations' alone.", "The supercells' electrons are smeared by 0.2 eV, which weakens any anomaly that comes from the Fermi surface.", "Wavevectors q are in the reciprocal axes of the conventional cell.", "The values leave out spin–orbit coupling."], "caution": "Some of these results are doubtful; see the notes after them.", "values": {"conductivity_W_per_m_K": 51, "conductivity_by_axis_W_per_m_K": {"a": 76, "b": 76, "c": 1.0}, "isotopically_pure_conductivity_W_per_m_K": 63, "conductivity_in_100_nm_grains_W_per_m_K": 20, "conductivity_by_axis_within_one_100_nm_grain_W_per_m_K": {"a": 30, "b": 30, "c": 0.29}, "frequency_below_which_heat_is_carried_in_100_nm_grains_cm-1": {"50%": 108, "90%": 161}, "percent_of_heat_by_the_lowest_three_branches_in_100_nm_grains": 17, "lattice_thermal_diffusivity_mm2_per_s": 28, "isochoric_heat_capacity_MJ_per_m3_K": 1.83, "heat_carriers": {"median_free_path_nm": 170, "median_speed_km_per_s": 3.0, "median_lifetime_ps": 38, "percent_of_heat_capacity_that_carries_half_the_heat": 5.4}, "heat_carriers_along_the_best_direction": {"median_speed_km_per_s": 2.6, "median_lifetime_ps": 38, "percent_of_heat_capacity_that_carries_half_the_heat": 3.0}, "heat_carriers_along_the_worst_direction": {"median_speed_km_per_s": 1.5, "median_lifetime_ps": 180, "percent_of_heat_capacity_that_carries_half_the_heat": 0.03}, "frequency_below_which_heat_is_carried_cm-1": {"50%": 99, "90%": 149}, "percent_of_heat_by_frequency_cm-1": {"0 to 60": 21, "60 to 80": 12, "80 to 100": 19, "100 to 120": 18, "120 to 140": 17, "140 to 160": 8, "160 to 180": 3, "over 180": 3}, "percent_of_heat_by_branch": {"1": 4, "2": 6, "3": 6, "4": 11, "5": 11, "6": 8, "7 to 36": 55}, "modes_that_carry_the_most_heat": [{"branch": 10, "at": "q = (2/15, 1/15, 1/3)", "equivalent_wavevectors": 24, "frequency_cm-1": 103, "speed_km_per_s": 3.8, "lifetime_ps": 74, "percent_of_heat": 2.1}, {"branch": 10, "at": "q = (2/15, 0, 1/3)", "equivalent_wavevectors": 12, "frequency_cm-1": 83, "speed_km_per_s": 4.4, "lifetime_ps": 110, "percent_of_heat": 1.7}, {"branch": 11, "at": "q = (2/15, 1/15, 1/3)", "equivalent_wavevectors": 24, "frequency_cm-1": 124, "speed_km_per_s": 4.8, "lifetime_ps": 26, "percent_of_heat": 1.1}, {"branch": 8, "at": "q = (1/15, 0, 0)", "equivalent_wavevectors": 6, "frequency_cm-1": 43, "speed_km_per_s": 4.4, "lifetime_ps": 71, "percent_of_heat": 1.1}, {"branch": 10, "at": "q = (2/15, 1/15, 0)", "equivalent_wavevectors": 12, "frequency_cm-1": 103, "speed_km_per_s": 3.8, "lifetime_ps": 73, "percent_of_heat": 1.1}, {"branch": 10, "at": "q = (1/5, 1/15, 1/3)", "equivalent_wavevectors": 24, "frequency_cm-1": 128, "speed_km_per_s": 2.8, "lifetime_ps": 57, "percent_of_heat": 1.1}, {"branch": 12, "at": "q = (2/15, 0, 1/3)", "equivalent_wavevectors": 12, "frequency_cm-1": 99, "speed_km_per_s": 5.4, "lifetime_ps": 46, "percent_of_heat": 1.0}, {"branch": 12, "at": "q = (2/15, 1/15, 1/3)", "equivalent_wavevectors": 24, "frequency_cm-1": 124, "speed_km_per_s": 4.8, "lifetime_ps": 25, "percent_of_heat": 1.0}], "heat_capacity_weighted_anharmonic_linewidth_percent_of_frequency": 0.28, "cubic_forces_at_classical_thermal_displacements_percent_of_harmonic": 12, "four_phonon_percent_of_heat_carrying_phonons_scattering": 3, "tunnelling_percent_of_conductivity": 0}, "structure": {"cell": {"a": 3.254, "c": 25.834}, "sites": [["W", "1a", 0, 0, 0], ["Mo", "1b", 0, 0, 0.5], ["Mo", "2h", "1/3", "2/3", 0.2387], ["Te", "2h", "1/3", "2/3", 0.4259], ["S", "2g", 0, 0, 0.1795], ["S", "2g", 0, 0, 0.2979], ["S", "2h", "1/3", "2/3", 0.0594]], "relaxed_in": "r²SCAN+rVV10", "starting_structure": "a calculated one from the Alexandria database"}, "ground_state": {"method": "r²SCAN+rVV10", "program": "dft", "energy_above_hull_meV_per_atom": 63, "magnetic_order": "none"}, "notes_on_the_results": {"notes": ["In r²SCAN+rVV10 the crystal has no gap, or one of under 0.1 eV. Heat that electrons carry, which is most of a good metal's, is left out, and so is their scattering of phonons. In our test, InAs, InSb and black phosphorus, whose calculated gaps are under 0.1 eV, came within 13% of their measured conductivities. Cu, TiC and θ-TaN came within 15% of the lattice's part in published calculations that have that scattering, but W was 4 times as high. Al was about 2 to 3.5 times as high as published even without it. TiN, HfN, TaC and NbC, which were checked for their high values, were 4 to 9 times as high as published lattice parts.", "The conductivity would be 6% higher without four-phonon scattering, and 25% lower in the relaxation-time approximation.", "Our own correction for the longest sound waves, which phono3py's mesh samples poorly, gives 2% of the conductivity.", "By the fitted force constants, the lowest optical mode at Γ is 16 cm⁻¹, moving the atoms mostly perpendicular to c, with 42% of its kinetic energy on W, 32% on Te, 14% on S (14% on S3) and 12% on Mo (12% on Mo1); and the lowest mode of the waves that double the cell, at A, is 9 cm⁻¹, moving the atoms mostly perpendicular to c, with 51% of its kinetic energy on Te, 37% on Mo (19% on Mo1 and 18% on Mo2) and 12% on S. Under 40 cm⁻¹ the fit can be off by tens of cm⁻¹, and can hide a weak instability. A mode can be low because its atoms are heavy, so these shares needn't show which atom is held most loosely.", "In its harmonic spectrum, by frozen waves, a mode at Γ or on the zone's boundary is too soft, beside the calculation's noise, to be sure of its frequency or that it's real.", "The remaining notes are on the crystal's structure and ground state.", "The ground state's bands, in r²SCAN+rVV10, touch or overlap only slightly, and that functional can close a real gap."]}, "run_times": {"this_property": ["Drawing of randomly displaced supercells: 1 s on 4 vCPUs (Intel Xeon).", "r²SCAN+rVV10 single point, 94 runs: from 10 s (36 atoms, 25 k-points) to 88 s (60 atoms, 48 k-points) on 16 vCPUs, summing to 40 min.", "phono3py and FourPhonon, phonon Boltzmann transport with three-phonon scattering and randomly sampled four-phonon processes, after a fit of force constants to given forces (12 atoms, 675 three-phonon q-points): 3.7 min on 16 vCPUs (AMD EPYC).", "Together these used 12 vCPU-hours."]}}